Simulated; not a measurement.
{"formula": "Ir4Al8B", "space_group": "I4_1/acd", "property": "relaxed structure and formation energy", "method": {"name": "r²SCAN", "program": "our DFT code", "known_error": "On alloys and other crystals with few anions or none in our tests, it missed measured formation enthalpies by 0.05 eV per atom and volumes by 1.5% on average. Its competing phases and elements may have used any of our builds. Put on one zero, their energies agreed within 0.13 meV per atom in nine of ten, but about one magnetic run in fifty ended in another state."}, "notes": ["A learned potential took the relaxation's first steps, and DFT finished it. No distortion of lower symmetry was looked for, except any that an order of spins or orbitals brings, so the crystal may be unstable against one.", "The values with spin–orbit coupling rest on a further run, with no atom moved. All the others leave it out. In our tests on six compounds, our DFT code and VASP differed by 0.01 eV per atom on average in the coupling's effect on the formation energy.", "The hull is built from a list of measured and predicted phases of these elements, in the same method. Most of those were relaxed by a learned potential and then loosely by DFT, which in a few left the potential's cell as it was.", "In our tests the cohesive energies of 22 transition metals missed by 0.4 eV per atom on average, and a compound carries its elements' errors in proportion.", "The states at the Fermi level are averaged over about 0.1 eV.", "A label such as Ir1 counts that element's sites, in the structure's order.", "The formation energy is relative to fcc Ir, fcc Al and α-rhombohedral B.", "Our list of phases has no other structure of this formula, so none was compared."], "structure": {"origin_choice": 2, "cell": {"a": 8.511, "c": 21.034}, "sites": [["Ir", "16d", 0, 0.25, 0.0213], ["Ir", "16f", 0.1793, 0.4293, 0.125], ["Al", "32g", 0.0584, 0.0351, 0.3123], ["Al", "32g", 0.0631, 0.0311, 0.4411], ["B", "8b", 0, 0.25, 0.125]], "relaxed_in": "r²SCAN", "before_relaxation": {"source": "a guess, made by putting other elements into another crystal's structure, and relaxing or resizing it with learned potentials", "space_group": "I4_1/acd", "origin_choice": 2, "cell": {"a": 8.525, "c": 21.083}, "sites": [["Ir", "16d", 0, 0.25, 0.022], ["Ir", "16f", 0.1792, 0.4292, 0.125], ["Al", "32g", 0.0567, 0.0345, 0.3122], ["Al", "32g", 0.0621, 0.0308, 0.4411], ["B", "8b", 0, 0.25, 0.125]]}}, "values": {"formation_energy_eV_per_atom": -0.831, "energy_above_hull_meV_per_atom": 0, "cohesive_energy_eV_per_atom": 5.71, "band_gap_eV": 0.0, "states_at_fermi_level_per_eV_per_atom": 0.32, "unenhanced_sommerfeld_coefficient_mJ_per_K2_per_mol_of_atoms": 0.75, "density_g_per_cm3": 8.68, "volume_Å3_per_atom": 14.65, "magnetic_order": "none", "formation_energy_with_spin_orbit_eV_per_atom": -0.819, "band_gap_with_spin_orbit_eV": 0.0, "states_at_fermi_level_with_spin_orbit_per_eV_per_atom": 0.32, "dimensions_of_bonding": 3, "is_polar": false, "nearest_neighbours_Å": {"Ir–B": 2.16, "Ir–Al": 2.57}, "neighbours": {"Ir1": "1 B at 2.18 Å, 8 Al at 2.57 to 2.62 Å and 2 Ir at 3.07 Å", "Ir2": "1 B at 2.16 Å, 8 Al at 2.58 to 2.63 Å and 2 Ir at 3.07 Å", "Al1": "4 Ir at 2.58 to 2.62 Å, 5 Al at 2.68 to 2.73 Å and 1 B at 2.81 Å", "Al2": "4 Ir at 2.57 to 2.63 Å, 5 Al at 2.68 to 2.75 Å and 1 B at 2.82 Å", "B": "4 Ir (2 at 2.16 and 2 at 2.18 Å) and 8 Al (4 at 2.81 and 4 at 2.82 Å)"}, "lowest_mixture_of_other_formulas": [{"formula": "IrAl2", "space_group": "Cmcm", "share_of_atoms": 0.923, "formation_energy_eV_per_atom": -0.881, "structure_is_by_analogy": true}, {"formula": "B", "share_of_atoms": 0.077}], "energy_above_that_mixture_meV_per_atom": -17}, "notes_on_the_results": {"notes": ["The relaxed crystal is itself among the listed phases, one built by analogy with a form of Ir₄Ga₈B.", "No lower state came from starting with parallel spins.", "Its Fermi level lies about 0.6 eV below a gap of about 0.9 eV, with 4 holes between them for every 52 atoms."]}, "run_times": {"relaxation_and_ground_state": ["The learned potential PET-MAD, first guess at the structure, which DFT may not use (52 atoms): 15 s on 4 vCPUs (AMD EPYC).", "Our DFT code, r²SCAN single point, 5 runs (52 atoms): from 12 s (16 k-points, spin-polarised) to 32 s (147 k-points) on 16 vCPUs (Intel Xeon), summing to 1.9 min.", "Our DFT code, r²SCAN relaxation (52 atoms, 75 k-points, 5 steps): 39 s on 16 vCPUs (Intel Xeon).", "Our DFT code, r²SCAN single point with band energies (52 atoms, 75 k-points, bands at 38 k-points): 42 s on 16 vCPUs (Intel Xeon).", "Our DFT code, r²SCAN single point with density of states (52 atoms, 32 k-points, 256-point k-mesh for the density of states): 27 s on 16 vCPUs (Intel Xeon).", "Our DFT code, r²SCAN+SOC single point with density of states (52 atoms, 32 k-points, 256-point k-mesh for the density of states): 2.5 min on 16 vCPUs (Intel Xeon).", "Together these used 1.7 vCPU-hours."]}}